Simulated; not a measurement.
{"formula": "La2Ni4InGa", "space_group": "P-3m1", "property": "plasma frequency and Fermi velocity", "method": {"name": "r²SCAN", "program": "The DFT code and BoltzTraP2 26.3.1", "known_error": "In our tests on 28 metals, its plasma frequencies missed the measured ones by 13% in the median and were mostly too high, most of all in the magnets Fe and FeSn, at 1.7 and 2.6 times the measured."}, "notes": ["BoltzTraP2 interpolated the bands from 1103 irreducible k-points. The sums over the Fermi surface are at 300 K, without spin–orbit coupling. The plasma frequency is Drude's, unscreened. All electrons are taken to have one mean free path λ, which isn't calculated. Correlations that make electrons heavier are left out."], "values": {"plasma_frequency_eV": 4.39, "rms_fermi_velocity_1e5_m_per_s": 4.51, "resistivity_times_mean_free_path_1e-16_ohm_m2": 12.4, "lowest_plasma_frequency_eV": 3.38, "highest_plasma_frequency_eV": 4.81, "resistivity_times_mean_free_path_along_best_axis_1e-16_ohm_m2": 10.7, "resistivity_times_mean_free_path_along_worst_axis_1e-16_ohm_m2": 18.3}, "structure": {"cell": {"a": 4.321, "c": 9.49}, "sites": [["La", "2d", "1/3", "2/3", 0.255], ["Ni", "2d", "1/3", "2/3", 0.5402], ["Ni", "2d", "1/3", "2/3", 0.9508], ["In", "1a", 0, 0, 0], ["Ga", "1b", 0, 0, 0.5]], "relaxed_in": "r²SCAN", "starting_structure": "a calculated one from the Open Quantum Materials Database"}, "ground_state": {"method": "r²SCAN", "program": "dft", "energy_above_hull_meV_per_atom": 72, "magnetic_order": "none"}, "notes_on_the_results": {"notes": ["The plasma frequency is 4.81 eV in the ab plane and 3.38 along c, with a root mean square of 4.39. On their own k-mesh, these sums have 0.69 states per eV and atom at the Fermi level.", "The resistivity times λ is 10.7 × 10⁻¹⁶ Ω m² in the ab plane and 18.3 along c, with a harmonic mean of 12.4."]}, "run_times": {"this_property": ["r²SCAN single point with band energies (8 atoms, 405 k-points, bands at 68 k-points): 17 s on 4 vCPUs (AMD EPYC).", "r²SCAN single point with band energies, 6 runs (8 atoms, 405 k-points): from 9 s (bands at 165 k-points) to 21 s (bands at 1,103 k-points) on 16 vCPUs (AMD EPYC), summing to 83 s.", "BoltzTraP2, band interpolation and Boltzmann transport, 4 runs (8 atoms, 6 bands): from 6 s (68 irreducible k-points) to 13 s (1,103 irreducible k-points) on 4 vCPUs (AMD EPYC), summing to 33 s.", "Together these used 25 vCPU-minutes."]}}